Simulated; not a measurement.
{"formula": "Tl2CuCoO4", "space_group": "Fddd", "property": "magnetic ground state among collinear orders", "method": {"name": "r²SCAN+U+rVV10 (U = 2.3 eV on Co)", "program": "dft", "known_error": "On oxides and halides with a U in our tests, it told rightly whether a magnet has a net moment or is an antiferromagnet in 158 of 184, missed measured ordered moments by 0.3 μB on average, and gave an order to 10 of 11 that really have none. Its competing phases and elements may have used any of our builds. Put on one zero, their energies agreed within 0.13 meV per atom in nine of ten, but about one magnetic run in fifty ended in another state."}, "notes": ["The moments are spins alone, and a site's is that within a sphere whose radius is about 0.4 of its atom's shortest bond.", "The values with spin–orbit coupling rest on a further run, with no atom moved and the spins started along c. All the others leave it out.", "r²SCAN binds monovalent Cu in oxides too weakly against divalent Cu and the metal, by about 0.1 eV for each Cu atom in our test against measurement. So it makes Cu₂O unstable against CuO and Cu, though the real one is stable.", "In our tests on oxides, the gap in r²SCAN with a U missed measured ones by 0.5 eV on average, and was about as often too wide as too narrow."], "caution": "Some of these results are doubtful; see the notes after them.", "values": {"magnetic_order": "antiferromagnetic", "kind_of_order_is_decided_in_this_method": true, "net_moment_μB_per_formula_unit": 0.0, "site_moments_μB": {"Co": [1.7, -1.7]}, "with_spin_orbit": {"sizes_of_spin_moments_μB": {"Co": 1.7}}, "without_it_on_the_same_k_points": {"sizes_of_spin_moments_μB": {"Co": 1.7}}, "list_of_orders": [{"order": "the ground state's order (spins opposed in all of the Co–Co pairs at 5.36 Å, 1/4 at 5.87 Å and half at 6.43 Å)", "energy_meV_per_magnetic_atom": -1.3}, {"order": "spins opposed in all of the Co–Co pairs at 5.36 Å, 3/4 at 5.87 Å and half at 6.43 Å", "energy_meV_per_magnetic_atom": -1.0}, {"order": "spins opposed in none of the Co–Co pairs at 5.36 Å, half at 5.87 Å and all at 6.43 Å", "energy_meV_per_magnetic_atom": -0.2}, {"order": "spins opposed in none of the Co–Co pairs at 5.36 Å, half at 5.87 Å and none at 6.43 Å", "energy_meV_per_magnetic_atom": 0.0}, {"order": "parallel spins", "energy_meV_per_magnetic_atom": 0}]}, "structure": {"origin_choice": 2, "cell": {"a": 5.356, "b": 11.688, "c": 19.652}, "sites": [["Tl", "16g", 0.125, 0.125, 0.2934], ["Cu", "8a", 0.125, 0.125, 0.125], ["Co", "8b", 0.125, 0.125, 0.625], ["O", "32h", 0.1251, 0.2701, 0.8706]], "relaxed_in": "r²SCAN+U+rVV10 (U = 2.3 eV on Co)", "starting_structure": "a calculated one from the Alexandria database"}, "ground_state": {"method": "r²SCAN+U+rVV10", "program": "dft", "energy_above_hull_meV_per_atom": 203}, "notes_on_the_results": {"notes": ["By their coarse meshes of k-points, the list's energies can be several meV off.", "One compound that might be among its lowest competing phases, Cu₅Co₁₉O₃₂ (structure by analogy, space group R3m, with 56 atoms in its primitive cell), went uncalculated, so the energy above the hull may be too low.", "Spins are opposed in all of the Co–Co pairs at 5.36 Å and in 1/4 at 5.87 Å. The spins form (111) layers 1.2 to 3.5 Å apart, two up and two down.", "This is the lowest state found from 12 collinear starts. The list's distances and energies, per Co, are from rougher runs with fewer k-points, on the structure relaxed from parallel spins. With the full k-points, and relaxed only where that promised a gain, this state lies 1.3 meV per Co below parallel spins. Relaxing this order promised next to no gain, so its structure is the one to which the parallel start relaxed. The list leaves out further states, from 0.0 up.", "The electrons with a U may settle in several states, and this is the lowest that a search found in this cell."]}}